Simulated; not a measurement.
{"formula": "KMo3S3", "space_group": "P6_3/m", "property": "relaxed structure and formation energy", "method": {"name": "r²SCAN", "program": "dft", "known_error": "On compounds other than oxides and halides in our tests, it missed measured formation enthalpies by 0.06 eV per atom and volumes by 1.6% on average. Its competing phases and elements may have used any of our builds. Put on one zero, their energies agreed within 0.13 meV per atom in nine of ten, but about one magnetic run in fifty ended in another state."}, "notes": ["A learned potential took the relaxation's first steps, and DFT finished it. No distortion of lower symmetry was looked for, except any that an order of spins or orbitals brings, so the crystal may be unstable against one.", "The hull is built from a list of measured and predicted phases of these elements, in the same method. Most of those were relaxed by a learned potential and then loosely by DFT, which in a few left the potential's cell as it was.", "In our tests the cohesive energies of 22 transition metals missed by 0.4 eV per atom on average, and a compound carries its elements' errors in proportion.", "The formation energy is relative to bcc K, bcc Mo and orthorhombic S₈.", "Our list of phases has no other structure of this formula, so none was compared."], "caution": "Some of these results are doubtful; see the notes after them.", "values": {"formation_energy_eV_per_atom": -0.946, "energy_above_hull_meV_per_atom": 0, "cohesive_energy_eV_per_atom": 4.75, "band_gap_eV": 0.0, "states_at_fermi_level_per_eV_per_atom": 0.007, "unenhanced_sommerfeld_coefficient_mJ_per_K2_per_mol_of_atoms": 0.016, "density_g_per_cm3": 4.68, "volume_Å3_per_atom": 21.47, "magnetic_order": "none", "dimensions_of_bonding": 3, "is_polar": false, "nearest_neighbours_Å": {"Mo–S": 2.49, "K–S": 3.42}, "neighbours": {"K": "9 S (6 at 3.42 and 3 at 3.44 Å)", "Mo": "4 S (1 at 2.49, 1 at 2.51 and 2 at 2.60 Å) and 6 Mo (2 at 2.63 and 4 at 2.68 Å)", "S": "4 Mo (1 at 2.49, 1 at 2.51 and 2 at 2.60 Å) and 3 K (2 at 3.42 and 1 at 3.44 Å)"}, "shortest_distances_of_other_pairs_Å": {"K–Mo": 3.73}, "lowest_mixture_of_other_formulas": [{"formula": "K2Mo9S11", "space_group": "R-3c", "share_of_atoms": 0.698, "formation_energy_eV_per_atom": -0.919, "structure_is_from": "the Materials Project"}, {"formula": "K3MoS3", "space_group": "C2/m", "share_of_atoms": 0.185, "formation_energy_eV_per_atom": -1.187, "structure_is_by_analogy": true}, {"formula": "Mo", "share_of_atoms": 0.116}], "energy_above_that_mixture_meV_per_atom": -85}, "structure": {"cell": {"a": 8.861, "c": 4.419}, "sites": [["K", "2c", "1/3", "2/3", 0.25], ["Mo", "6h", 0.0328, 0.1857, 0.25], ["S", "6h", 0.3527, 0.2886, 0.25]], "relaxed_in": "r²SCAN", "before_relaxation": {"source": "a calculated one from the Materials Project", "space_group": "P6_3/m", "cell": {"a": 8.859, "c": 4.423}, "sites": [["K", "2c", "1/3", "2/3", 0.25], ["Mo", "6h", 0.0325, 0.1857, 0.25], ["S", "6h", 0.3523, 0.2884, 0.25]]}}, "notes_on_the_results": {"notes": ["The states at the Fermi level are averaged over about 0.1 eV. The mesh of k-points doesn't resolve so few, so they and the Sommerfeld coefficient are only rough.", "Through its 4 S, Mo shares edges with 4 Mo, and corners with 4 Mo (Mo–S–Mo 64 to 117°). That count leaves out K.", "The relaxed crystal is itself among the listed phases, one from the Materials Project, and the Materials Project or the COD lists a sample in its space group.", "No moments survive from a start with parallel spins.", "It has no gap, as the valence and conduction bands overlap, by at least 0.03 eV.", "Its bands, in r²SCAN, touch or overlap only slightly, and that functional can close a real gap."]}, "run_times": {"relaxation_and_ground_state": ["r²SCAN single point, 2 runs (14 atoms): 13 s (45 k-points, spin-polarised) and 14 s (225 k-points) on 4 vCPUs (AMD EPYC).", "r²SCAN relaxation (14 atoms, 45 k-points, 5 steps): 15 s on 4 vCPUs (AMD EPYC).", "r²SCAN single point with band energies, 2 runs (14 atoms, 112 k-points): 9 s (bands at 58 k-points) and 16 s (bands at 333 k-points) on 16 vCPUs (AMD EPYC).", "r²SCAN single point with band energies (14 atoms, 112 k-points, bands at 16 k-points): 16 s on 4 vCPUs (AMD EPYC).", "Together these used 11 vCPU-minutes."]}}